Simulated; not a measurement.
{"formula": "Mg3Zn6Ga5", "space_group": "Pmmn", "property": "relaxed structure and formation energy", "method": {"name": "r²SCAN", "program": "dft", "known_error": "On alloys and other crystals with few anions or none in our tests, it missed measured formation enthalpies by 0.05 eV per atom and volumes by 1.5% on average. Its competing phases and elements may have used any of our builds. Put on one zero, their energies agreed within 0.13 meV per atom in nine of ten, but about one magnetic run in fifty ended in another state."}, "notes": ["A learned potential took the relaxation's first steps, and DFT finished it. No distortion of lower symmetry was looked for, except any that an order of spins or orbitals brings, so the crystal may be unstable against one.", "The hull is built from a list of measured and predicted phases of these elements, in the same method. Most of those were relaxed by a learned potential and then loosely by DFT, which in a few left the potential's cell as it was.", "The states at the Fermi level are averaged over about 0.1 eV.", "A label such as Mg1 counts that element's sites, in the structure's order.", "The formation energy is relative to hcp Mg, hcp Zn and α-Ga.", "Our list of phases has no other structure of this formula, so none was compared."], "values": {"formation_energy_eV_per_atom": -0.067, "energy_above_hull_meV_per_atom": 41, "cohesive_energy_eV_per_atom": 2.08, "band_gap_eV": 0.0, "states_at_fermi_level_per_eV_per_atom": 0.21, "unenhanced_sommerfeld_coefficient_mJ_per_K2_per_mol_of_atoms": 0.5, "density_g_per_cm3": 5.7, "volume_Å3_per_atom": 16.95, "magnetic_order": "none", "dimensions_of_bonding": 3, "is_polar": false, "nearest_neighbours_Å": {"Zn–Zn": 2.49, "Zn–Ga": 2.51, "Mg–Zn": 2.83, "Mg–Ga": 2.93}, "neighbours": {"Mg1": "6 Zn (2 at 2.83, 2 at 2.89 and 2 at 3.02 Å) and 6 Ga (4 at 2.93 and 2 at 3.36 Å)", "Mg2": "6 Ga (2 at 2.95, 2 at 2.96 and 2 at 3.06 Å) and 7 Zn at 2.97 to 3.17 Å", "Zn1 and Zn3": "4 Ga at 2.58 to 2.70 Å, 4 Zn at 2.90 to 3.00 Å and 4 Mg at 2.89 to 3.02 Å [cuboctahedron]", "Zn2": "2 Zn at 2.49 Å, 6 Ga (4 at 2.69 and 2 at 3.16 Å) and 2 Mg at 2.83 Å", "Zn4": "3 Zn (1 at 2.49 and 2 at 2.70 Å), 4 Ga (1 at 2.51, 1 at 2.53 and 2 at 2.62 Å) and 3 Mg (1 at 3.01 and 2 at 3.17 Å)", "Ga1": "4 Zn (2 at 2.60 and 2 at 2.70 Å), 2 Ga at 2.61 Å and 4 Mg at 3.06 Å", "Ga2": "5 Zn (1 at 2.51, 2 at 2.62 and 2 at 2.69 Å), 2 Ga at 2.56 and 2.61 Å and 3 Mg (2 at 2.96 and 1 at 3.36 Å)", "Ga3": "6 Zn (5 at 2.53 to 2.66 and 1 at 3.16 Å) and 4 Mg (2 at 2.93 and 2 at 2.95 Å)"}, "lowest_mixture_of_other_formulas": [{"formula": "Mg2Zn11", "space_group": "Pm-3", "share_of_atoms": 0.506, "formation_energy_eV_per_atom": -0.084, "structure_is_from": "the Materials Project"}, {"formula": "Mg2Ga5", "space_group": "I4/mmm", "share_of_atoms": 0.477, "formation_energy_eV_per_atom": -0.137, "structure_is_from": "the Materials Project"}, {"formula": "Ga", "share_of_atoms": 0.016}], "energy_above_that_mixture_meV_per_atom": 41}, "structure": {"origin_choice": 2, "cell": {"a": 4.112, "b": 12.555, "c": 9.191}, "sites": [["Mg", "2a", 0.25, 0.25, 0.2182], ["Mg", "4e", 0.25, 0.5719, 0.2364], ["Zn", "2b", 0.25, 0.75, 0.0223], ["Zn", "2b", 0.25, 0.75, 0.5703], ["Zn", "4e", 0.25, 0.0871, 0.9966], ["Zn", "4e", 0.25, 0.552, 0.5629], ["Ga", "2a", 0.25, 0.25, 0.804], ["Ga", "4e", 0.25, 0.1481, 0.5564], ["Ga", "4e", 0.25, 0.5885, 0.8342]], "relaxed_in": "r²SCAN", "before_relaxation": {"source": "a calculated one from the Alexandria database", "space_group": "Pmmn", "origin_choice": 2, "cell": {"a": 4.176, "b": 12.852, "c": 9.256}, "sites": [["Mg", "2a", 0.25, 0.25, 0.2136], ["Mg", "4e", 0.25, 0.5717, 0.2366], ["Zn", "2b", 0.25, 0.75, 0.0242], ["Zn", "2b", 0.25, 0.75, 0.5778], ["Zn", "4e", 0.25, 0.0848, 0.9959], ["Zn", "4e", 0.25, 0.551, 0.5604], ["Ga", "2a", 0.25, 0.25, 0.805], ["Ga", "4e", 0.25, 0.1489, 0.5532], ["Ga", "4e", 0.25, 0.5904, 0.8315]]}}, "notes_on_the_results": {"notes": ["No lower state came from starting with parallel spins."]}, "run_times": {"relaxation_and_ground_state": ["The learned potential PET-MAD, first guess at the structure, which DFT may not use (28 atoms): 9 s on 4 vCPUs (Intel Xeon).", "r²SCAN single point (28 atoms, 20 k-points, spin-polarised): 65 s on 4 vCPUs (Intel Xeon).", "r²SCAN single point, 4 runs (28 atoms): from 9 s (72 k-points, light settings) to 31 s (72 k-points, spin-polarised, light settings) on 16 vCPUs (Intel Xeon), summing to 93 s.", "r²SCAN relaxation, 2 runs (28 atoms): 49 s (84 k-points, 7 steps) and 76 s (192 k-points, 5 steps) on 16 vCPUs (Intel Xeon).", "r²SCAN single point with band energies (28 atoms, 120 k-points, bands at 117 k-points): 69 s on 16 vCPUs (Intel Xeon).", "Together these used 81 vCPU-minutes."]}}